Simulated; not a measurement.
{"formula": "Ti2VNiIr2Al2", "space_group": "P-4m2", "property": "relaxed structure and formation energy", "method": {"name": "r²SCAN", "program": "dft", "known_error": "On alloys and other crystals with few anions or none in our tests, it missed measured formation enthalpies by 0.05 eV per atom and volumes by 1.5% on average. Its competing phases and elements may have used one too. Put on one zero, their energies agreed within 0.13 meV per atom in nine of ten, but about one magnetic run in fifty ended in another state."}, "notes": ["A learned potential took the relaxation's first steps, and DFT finished it. No distortion of lower symmetry was looked for, except any that an order of spins or orbitals brings, so the crystal may be unstable against one.", "The values with spin–orbit coupling rest on a further run, with no atom moved and the spins started along c. All the others leave it out.", "The hull is built from a list of measured and predicted phases of these elements, in the same method. Most of those were relaxed by a learned potential and then loosely by DFT, which in a few left the potential's cell as it was.", "In our tests the cohesive energies of 22 transition metals missed by 0.4 eV per atom on average, and a compound carries its elements' errors in proportion.", "A label such as Ir1 counts that element's sites, in the structure's order.", "Our list of phases has no other structure of this formula, so none was compared.", "Its gap is called direct or indirect in the zone of the magnetic cell, which is twice as large as the crystal's primitive cell and folds its bands.", "Its two gaps alone don't show whether spin–orbit coupling has inverted the bands.", "r²SCAN can choose the wrong magnetic order, or give one to a crystal that really has none."], "caution": "Some of these results are doubtful; see the notes after them.", "values": {"formation_energy_eV_per_atom": -0.875, "energy_above_hull_meV_per_atom": 0, "cohesive_energy_eV_per_atom": 5.89, "band_gap_eV": 0.14, "gap_is_direct": false, "least_direct_gap_eV": 0.31, "density_g_per_cm3": 9.54, "volume_Å3_per_atom": 14.01, "magnetic_order": "antiferromagnetic", "kind_of_order_is_decided_in_this_method": true, "net_moment_μB_per_formula_unit": 0.0, "formation_energy_with_spin_orbit_eV_per_atom": -0.87, "band_gap_with_spin_orbit_eV": 0.08, "dimensions_of_bonding": 3, "is_polar": false, "nearest_neighbours_Å": {"Ir–Al": 2.6, "Ni–Al": 2.6, "Ti–Ir": 2.62, "Ti–Ni": 2.62, "Ti–V": 2.64}, "neighbours": {"Ti": "2 Ni at 2.62 Å, 4 Ir (2 at 2.62 and 2 at 2.64 Å), 2 V at 2.64 Å and 5 Al (1 at 2.97 and 4 at 3.03 Å)", "V": "4 Ti at 2.64 Å, 4 Al at 2.66 Å and 6 Ir (4 at 3.03 and 2 at 3.05 Å)", "Ni": "4 Al at 2.60 Å, 4 Ti at 2.62 Å and 6 Ir (4 at 3.03 and 2 at 3.05 Å)", "Ir1": "4 Ti at 2.64 Å, 4 Al at 2.66 Å, 4 V at 3.03 Å and 2 Ni at 3.05 Å", "Ir2": "4 Al at 2.60 Å, 4 Ti at 2.62 Å, 4 Ni at 3.03 Å and 2 V at 3.05 Å", "Al": "2 Ni at 2.60 Å, 4 Ir (2 at 2.60 and 2 at 2.66 Å), 2 V at 2.66 Å and 5 Ti (1 at 2.97 and 4 at 3.03 Å)"}, "lowest_mixture_of_other_formulas": [{"formula": "Ti13Ir8Al9", "space_group": "R3m", "share_of_atoms": 0.357, "formation_energy_eV_per_atom": -0.921, "structure_is_by_analogy": true}, {"formula": "Ir2TiAl", "space_group": "I4/mmm", "share_of_atoms": 0.226, "formation_energy_eV_per_atom": -1.078, "structure_is_from": "OQMD"}, {"formula": "V3Ir", "space_group": "Pm-3n", "share_of_atoms": 0.167, "formation_energy_eV_per_atom": -0.563, "structure_is_from": "the Materials Project"}, {"formula": "Ni2TiAl", "space_group": "Fm-3m", "share_of_atoms": 0.155, "formation_energy_eV_per_atom": -0.636, "structure_is_from": "the Materials Project"}, {"formula": "NiAl", "space_group": "Pm-3m", "share_of_atoms": 0.095, "formation_energy_eV_per_atom": -0.676, "structure_is_from": "the Materials Project"}], "energy_above_that_mixture_meV_per_atom": -46}, "structure": {"cell": {"a": 4.289, "c": 6.096}, "sites": [["Ti", "2g", 0, 0.5, 0.2535], ["V", "1a", 0, 0, 0], ["Ni", "1c", 0.5, 0.5, 0.5], ["Ir", "1b", 0.5, 0.5, 0], ["Ir", "1d", 0, 0, 0.5], ["Al", "2g", 0, 0.5, 0.7406]], "relaxed_in": "r²SCAN", "before_relaxation": {"source": "a calculated one from the Open Quantum Materials Database", "space_group": "P-4m2", "cell": {"a": 4.285, "c": 6.126}, "sites": [["Ti", "2g", 0, 0.5, 0.2507], ["V", "1a", 0, 0, 0], ["Ni", "1c", 0.5, 0.5, 0.5], ["Ir", "1b", 0.5, 0.5, 0], ["Ir", "1d", 0, 0, 0.5], ["Al", "2g", 0, 0.5, 0.7423]]}}, "notes_on_the_results": {"notes": ["The formation energy is relative to ω-Ti (lower in r²SCAN than its usual form), bcc V, ferromagnetic fcc Ni, fcc Ir and fcc Al.", "In its magnetic order, a distortion shifts atoms by up to 0.01 Å, which is averaged out in the structure that is given.", "Calculated moments can open a gap as narrow as this crystal's in one that is really a metal, as r²SCAN's do in TaSe₂, though a real gap may also be wider."]}, "run_times": {"relaxation_and_ground_state": ["The learned potential PET-OMat, first guess at the structure, which DFT may not use (8 atoms): 15 s on 4 vCPUs (Intel Xeon).", "r²SCAN single point (8 atoms, 96 k-points, spin-polarised): 1.8 min on 4 vCPUs (AMD EPYC).", "r²SCAN relaxation, 2 runs (spin-polarised, 5 steps): 19 s (8 atoms, 360 k-points) and 32 s (16 atoms, 105 k-points) on 16 vCPUs (AMD EPYC).", "r²SCAN single point, 7 runs (8 atoms): from 12 s (392 k-points, light settings) to 37 s (768 k-points, spin-polarised) on 4 vCPUs (AMD EPYC), summing to 2.4 min.", "r²SCAN single point, 7 runs (spin-polarised): from 15 s (16 atoms, 200 k-points, light settings) to 38 s (16 atoms, 384 k-points) on 16 vCPUs (AMD EPYC), summing to 3.2 min.", "r²SCAN single point with band energies, 4 runs (16 atoms, spin-polarised): from 11 s (54 k-points, bands at 13 k-points) to 62 s (384 k-points, bands at 181 k-points) on 16 vCPUs (AMD EPYC), summing to 2.6 min.", "r²SCAN+SOC single point with band energies, 2 runs (16 atoms, 54 k-points): 2.0 min (bands at 13 k-points) and 13 min (with a search for the band edges over many further k-points) on 16 vCPUs (AMD EPYC).", "Together these used 6.1 vCPU-hours."]}}